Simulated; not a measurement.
{"formula": "TaNi9Ge2", "space_group": "P4/mmm", "property": "orbital make-up of the electronic states", "method": {"name": "r²SCAN, with Löwdin's projections of the states", "program": "our DFT code", "known_error": "In our tests on 61 crystals, our DFT code and VASP agreed within 0.05 eV on a centre and 1 point on a share nine times in ten, but another choice of orbitals often changes a share by 10 to 60% of itself, and typically moves a centre by 0.1 eV, or by 0.3 for an early metal's d and 0.7 for a metal's p."}, "notes": ["Our DFT code projects the states on free atoms' orbitals, made orthogonal by Löwdin's method, and our own script averages over energy, so counts and shares are approximate.", "A shell's centre is the mean energy of the middle 80% of its filled states, over all its element's atoms, and its marks are the means around their 10% and 90% points. Its count includes its share of the bonds, so a formally empty shell has one too.", "Energies are from the Fermi level, and states are counted down to −12 eV, or −17 for Ta 5d, Ge 4s and Ge 4p. A shell may have gaps between its marks, so its centre is a mean and needn't be a level. Weight in a distant band can pull a mark far out, and the centre too.", "Densities of states are of both spins, and are converged to about 5%, except beside narrow peaks and in dips. Those at the Fermi level are averaged over about 0.1 eV, so beside a steep edge they take in its tail.", "The rest of the states lies in shells that aren't named, such as most elements' outer s, or in no orbital, as between the atoms. Most metals' empty p shells aren't projected on, so their neighbours' counts and shares take in part of that weight.", "These states are calculated without spin–orbit coupling, which would split Ta 5d."], "values": {"filled_shells": {"Ta 5d": {"electrons_per_atom": 4.1, "centre_eV": -4.01, "lower_mark_eV": -5.8, "upper_mark_eV": -1.8}, "Ni 3d": {"electrons_per_atom": 8.9, "centre_eV": -2.38, "lower_mark_eV": -4.3, "upper_mark_eV": -1.0}, "Ge 4s": {"electrons_per_atom": 1.5, "centre_eV": -10.11, "lower_mark_eV": -12.0, "upper_mark_eV": -4.0}, "Ge 4p": {"electrons_per_atom": 3.1, "centre_eV": -5.14, "lower_mark_eV": -7.5, "upper_mark_eV": -2.2}}, "states_at_the_fermi_level_per_eV_per_atom": 0.31, "mean_states_per_eV_per_atom_in_ranges_from_the_fermi_level": {"−1.5 to 0 eV": 1.23, "−0.3 to 0 eV": 0.19, "0 to 0.3 eV": 0.57, "0 to 1.5 eV": 0.62}, "shares_at_the_fermi_level_percent": {"Ni 3d": 74, "Ge 4p": 16, "Ta 5d": 5, "the rest": 5}, "states_at_the_fermi_level_per_eV_per_atom_of_its_element": {"Ta 5d": 0.19, "Ni 3d": 0.31, "Ge 4s": 0.004, "Ge 4p": 0.3}}, "structure": {"cell": {"a": 3.578, "c": 10.652}, "sites": [["Ta", "1a", 0, 0, 0], ["Ni", "1c", 0.5, 0.5, 0], ["Ni", "2e", 0, 0.5, 0.5], ["Ni", "2h", 0.5, 0.5, 0.3355], ["Ni", "4i", 0, 0.5, 0.1704], ["Ge", "2g", 0, 0, 0.3388]], "relaxed_in": "r²SCAN", "starting_structure": "a calculated one from the Alexandria database"}, "ground_state": {"method": "r²SCAN", "program": "our DFT code", "energy_above_hull_meV_per_atom": 2, "magnetic_order": "none"}, "notes_on_the_results": {"notes": ["Within 1.5 eV of the Fermi level the density of states, per eV and atom and averaged over about 0.1 eV, is highest (2.89) at the lower end of that range. Within 1.5 eV of the Fermi level it is lowest (0.16) at −0.20 eV."]}, "run_times": {"this_property": ["Our DFT code, r²SCAN single point with density of states (12 atoms, 400 k-points, 2,268-point k-mesh for the density of states): 26 s on 16 vCPUs (AMD EPYC)."]}}